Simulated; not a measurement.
{"formula": "Ba3OS2", "space_group": "P-3m1", "property": "surface energy and band edges", "of": {"face": "(1 0 -1 1)", "termination": "half a plane of O, with Ba at 0.69 Å beneath it as cut"}, "method": {"name": "r²SCAN+rVV10 on a slab, with HSE06 for the band edges that are marked so", "program": "dft", "known_error": "In our tests on ten faces, ionisation energies were on average 0.4 eV off in HSE06 and 0.8 in r²SCAN, and up to 1.1 and 1.7 too low (MgO), and seven faces' affinities 0.3 and 0.4 eV off on average, and up to 0.9 and 1.2; the surface energy is untested."}, "notes": ["The band edges are the crystal's own, and leave out the face's states in the gap.", "The cut leaves half of one plane on each side, and a face that ends in a whole plane can have very different values.", "The cut breaks 8.3 Ba–S (3.14 Å) and 6.2 Ba–O (2.87 Å) bonds per nm², for the two new faces together.", "The slab is bare and stoichiometric. A learned potential (PET-OMat) chose its cut and starting positions, from which r²SCAN+rVV10 relaxed it, with its middle held. A reconstruction may have been missed.", "The remaining notes are on the crystal's structure and ground state.", "The gap in r²SCAN+rVV10 is typically 20 to 30% too narrow, by our tests."], "caution": "Some of these results are doubtful; see the notes after them.", "values": {"surface_energy_J_per_m2": 0.58, "ionisation_energy_eV": 4.3, "electron_affinity_eV": 1.9, "ionisation_energy_hse06_eV": 4.66, "electron_affinity_hse06_eV": 1.59, "gap_at_face_eV": 2.1, "filled_surface_states_above_valence_top_eV": 0.3, "tensile_surface_stress_averaged_over_directions_N_per_m": -0.7, "outer_atoms_move_out_from_slab_middle_A": {"O": -0.96}}, "structure": {"cell": {"a": 4.292, "c": 10.61}, "sites": [["Ba", "1a", 0, 0, 0], ["Ba", "2d", "1/3", "2/3", 0.3632], ["O", "1b", 0, 0, 0.5], ["S", "2d", "1/3", "2/3", 0.8182]], "relaxed_in": "r²SCAN+rVV10", "starting_structure": "a calculated one from the Open Quantum Materials Database", "slab": {"atoms": 72, "thickness_A": 21.0, "surface_cell": {"a": 8.58, "b": 11.45, "gamma": 79.2}}}, "ground_state": {"method": "r²SCAN+rVV10", "program": "dft", "energy_above_hull_meV_per_atom": 77, "magnetic_order": "none"}, "notes_on_the_results": {"notes": ["Relaxing moves O atoms by up to 1.2 Å, so the values are of a face that has rearranged, and may no longer end as it was cut.", "Another cut of this face gives 0.66 J/m²."]}, "run_times": {"this_property": ["The learned potential PET-OMat, first guess at the structure, which DFT may not use (6 atoms): 9 s on 4 vCPUs (AMD EPYC).", "The learned potential PET-OMat, screening and relaxations of candidate slabs, 3 runs (at most 128 atoms): from 45 s (1 face) to 3.0 min (13 faces) on 16 vCPUs, summing to 5.0 min.", "r²SCAN+rVV10 relaxation in a fixed cell, 8 runs (cell with vacuum): from 27 s (30 atoms, 8 k-points, 6 steps) to 4.2 min (72 atoms, 4 k-points, 8 steps) on 16 vCPUs, summing to 14 min.", "r²SCAN+rVV10 single point, 11 runs (cell with vacuum): from 18 s (60 atoms, 2 k-points) to 2.4 min (72 atoms, 6 k-points) on 16 vCPUs (Intel Xeon), summing to 11 min.", "r²SCAN+rVV10 single point, 4 runs: from 9 s (6 atoms, 80 k-points) to 23 s (30 atoms, 3 k-points, cell with vacuum) on 4 vCPUs (Intel Xeon), summing to 62 s.", "r²SCAN+rVV10 single point with band energies, 4 runs (cell with vacuum): from 1.8 min (42 atoms, 10 k-points, bands at 21 k-points) to 6.0 min (72 atoms, 6 k-points, bands at 17 k-points) on 16 vCPUs (Intel Xeon), summing to 13 min.", "r²SCAN+rVV10 single point with band energies, 2 runs (6 atoms, bands at 1 k-point): 5 s (81 k-points) and 5 s (50 k-points) on 4 vCPUs (Intel Xeon).", "HSE06 single point with band energies (6 atoms, 81 k-points, bands at 1 k-point): 19 s on 16 vCPUs (Intel Xeon).", "HSE06 single point, 4 runs (cell with vacuum): from 56 s (30 atoms, 3 k-points) to 2.9 min (60 atoms, 2 k-points) on 16 vCPUs (Intel Xeon), summing to 8.7 min.", "Together these used 14 vCPU-hours.", "These runs were for 4 cuts of its faces together."]}}